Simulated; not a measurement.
{"formula": "CaAgCuF6", "space_group": "P-1", "property": "magnetic ordering temperature, exchange couplings and magnons", "method": {"name": "r²SCAN+U (U = 3 eV on Cu) fit to collinear orders' energies, with a classical Monte Carlo", "program": "The DFT code and UppASD 6.0.2", "known_error": "Our tests had too few crystals with such spins to give its error."}, "notes": ["The couplings are from the energies of collinear orders, with the relaxed crystal held. 23 runs were made, in cells of up to 72 atoms. The k-meshes have 24 to 48 points.", "The Curie–Weiss temperature is much rougher than an ordering temperature, and can have the wrong sign where couplings compete.", "With the same couplings, quantum spins S would have mean-field and Curie–Weiss temperatures (S + 1)/S times as large as these classical ones.", "With a U the couplings and magnons may still be too strong. Classical spins order too low, which can hide that in the temperature.", "An element's sites are numbered as they come in the structure.", "The remaining notes are on the crystal's structure and ground state.", "r²SCAN+U can choose the wrong magnetic order, or give one to a crystal that really has none.", "Where Cu is beyond divalent, the gap and the moments can be false: r²SCAN with a U gave both to LaCuO₃, whose films are paramagnetic metals (Wang et al., arXiv:2504.07369, 2025).", "With a U, an order of the d orbitals can distort a crystal far more than it really does."], "caution": "The crystal's structure or ground state is in some doubt; see the notes after the results.", "values": {"neel_temperature_K": null}, "structure": {"cell": {"a": 5.583, "b": 5.589, "c": 9.088, "alpha": 91.83, "beta": 91.54, "gamma": 118.65}, "sites": [["Ag", "1a", 0, 0, 0], ["Ag", "1b", 0, 0, 0.5], ["Ca", "2i", 0.3255, 0.6776, 0.2493], ["Cu", "2i", 0.3369, 0.66, 0.7501], ["F", "2i", 0.0222, 0.3204, 0.8837], ["F", "2i", 0.0338, 0.6401, 0.6411], ["F", "2i", 0.323, 0.0246, 0.3829], ["F", "2i", 0.3231, 0.3547, 0.6354], ["F", "2i", 0.355, 0.9634, 0.8599], ["F", "2i", 0.3605, 0.3273, 0.1355]], "relaxed_in": "r²SCAN+U (U = 3 eV on Cu)", "starting_structure": "a calculated one from the Alexandria database"}, "ground_state": {"method": "r²SCAN+U", "program": "dft", "energy_above_hull_meV_per_atom": 85, "magnetic_order": "antiferromagnetic"}, "notes_on_the_results": {"notes": ["Without a U, this fit gave KCuF₃ five times its measured temperature, so with spins on Cu none of the figures below is given as a value.", "They are fitted to E = −Σ J e·e over pairs of unit vectors, so a positive J favours parallel spins. There are 16 couplings, out to 5.6 Å, which take in those of longer bonds. Of the couplings, 8 are too small to tell from none, and taken as none. The fit has no separate term for one bond within that reach, at 5.59 Å, so its coupling is either missing or taken in by others. The fit misses the energies by 0.42 meV per spin, where those energies span 26 meV per spin. With only 7 of the couplings it misses by 0.49, so the others may be standing in for something else, and the results are rough. The spins are Ag2 1.0, Ag1 1.0 and Cu 1.0 μB, by the orders' net moments. Divalent silver is like divalent copper, for which KCuF₃ came out over four times too warm, and it has hardly been tested here.", "The chief couplings in meV, each with the first atom's number of such neighbours and how their spins lie: Ag2–Cu −7.48 (2 at 3.86 Å, opposed), −0.73 (2 at 3.97 Å, parallel), +6.02 (2 at 4.06 Å, parallel); Ag1–Cu −6.12 (2 at 3.87 Å, opposed), −1.25 (2 at 3.96 Å, opposed), +5.84 (2 at 4.05 Å, parallel); Ag2–Ag1 −0.45 (2 at 4.54 Å, opposed); Ag1–Ag1 −0.92 (2 at 5.59 Å, opposed).", "All of one atom's couplings add up to: Ag2 +26.4, Ag1 +29.2, Cu +26.0 meV. In such a sum each counts as positive where it favours this order. In the model, parallel spins lie 16 meV per spin above this order, with the structure held.", "In the model this order is stable against every small turn, so no spiral, canting or other order lies lower.", "In a classical Monte Carlo (UppASD) it orders at 62 K, against 104 K in mean field. The Curie–Weiss temperature is −18 K for these classical spins.", "Magnons, by UppASD's linear spin-wave theory without anisotropy: their band is 79 meV wide, and long waves travel at 17 km/s in the fastest direction and 5.2 in the slowest.", "The remaining notes are on the crystal's structure and ground state.", "The crystal's structure is within 0.1 Å of space group C2/c.", "The crystal's relaxation began in space group P-31c with 18 atoms in the primitive cell, and didn't keep that symmetry.", "The crystal has moments on Ag, which has no U, and in our tests on such compounds the gap in r²SCAN+U was typically a third of HSE06's."]}, "run_times": {"this_property": ["r²SCAN+U single point, 23 runs (spin-polarised): from 48 s (36 atoms, 48 k-points) to 2.3 min (72 atoms, 24 k-points) on 16 vCPUs (AMD EPYC), summing to 31 min.", "UppASD, classical Heisenberg Monte Carlo temperature scan with the model's ground state and spin waves (8 spins and 30 couplings per cell, supercells of some thousands of spins): 27 s on 16 vCPUs (AMD EPYC).", "Together these used 8.3 vCPU-hours."]}}